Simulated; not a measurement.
{"formula": "Ca5Ga2As6", "space_group": "Pbam", "property": "self-trapping of a carrier as a small polaron", "of": {"carrier": "hole"}, "method": {"name": "r²SCAN supercell at one k-point, searched from several distortions in PBEsol, with the carrier's self-interaction avoided by taking its energy from an orbital of the distorted, neutral cell and its forces from a run with a twentieth of it, and corrected for the cell's size", "program": "VASP 6.6.1, with our DFT code for the permittivities, and pydefect 0.10.1 for the correction", "known_error": "In 34 cases in oxides and halides, of which only three were free holes, it agreed with measurement on whether a carrier traps itself."}, "caution": "Some of these results are doubtful; see the notes after them.", "values": {"trapping_energy_eV": null}, "structure": {"cell": {"a": 11.38, "b": 13.171, "c": 4.144}, "sites": [["Ca", "2a", 0, 0, 0], ["Ca", "4g", 0.0888, 0.2518, 0], ["Ca", "4g", 0.175, 0.5145, 0], ["Ga", "4h", 0.1723, 0.7121, 0.5], ["As", "4g", 0.1613, 0.8185, 0], ["As", "4h", 0.019, 0.407, 0.5], ["As", "4h", 0.1561, 0.0976, 0.5]], "relaxed_in": "r²SCAN", "starting_structure": "a measured one from the Crystallography Open Database"}, "ground_state": {"method": "r²SCAN", "program": "our DFT code", "energy_above_hull_meV_per_atom": 0, "magnetic_order": "none"}, "notes_on_the_results": {"notes": ["The supercell has 78 atoms, and its images lie 11.4 Å apart. In that cell, at one mean-value k-point, away from Γ, VASP relaxed five starting distortions with PBEsol. In r²SCAN, at that k-point, the undistorted cell's highest filled orbital is 82% on As and 14% on Ca, counting only what lies within spheres about the atoms. The hole's level is the energy of the highest filled orbital of the distorted, neutral cell.", "Self-trapping energy: not settled, since from one starting structure its level reached the other band edge, which a semilocal gap puts too near, and the method can't follow it there.", "No starting structure that finished left the hole localised.", "The remaining notes are on the crystal's structure and ground state.", "In r²SCAN, a gap as narrow as this crystal's is often half the real one, or less."]}, "run_times": {"this_property": ["Our DFT code, r²SCAN single point (26 atoms, 20 k-points): 24 s on 4 vCPUs (AMD EPYC).", "Our DFT code, r²SCAN DFPT permittivity and Born charges with their ground state (26 atoms, 12 k-points): 6.8 min on 16 vCPUs (AMD EPYC).", "Our DFT code, r²SCAN DFPT Γ-point phonons with their ground state (26 atoms, 12 k-points): 34 min on 16 vCPUs (AMD EPYC).", "pydefect, finite-size charge corrections: 3 s on 4 vCPUs (AMD EPYC)."]}}